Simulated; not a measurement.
{"material": "amorphous SiO₂/largely crystalline HfO₂ with an oxide layer of 50% Dy and 50% W", "family": "dipole layers between amorphous silica and largely crystalline hafnia", "design": {"dopant": "Dy", "codopant": "W", "share": 50}, "added_cations_1e14_per_cm2": {"Dy": 3.63, "W": 3.63}, "method": "Learned potentials made this structure. NEP89 quenched the two films, and PET-MAD relaxed them, and then, with every mass set to 25 u, melted the middle of the stack at 5000 K, held it at 3200 K for 4.5 ps, cooled it to 1400 K in 9 ps and then to 100 K, and relaxed it. r²SCAN in our DFT code at 500 eV (PAW, Γ point, dipole correction) then relaxed it for up to 12 steps, towards 0.12 eV/Å. Atoms tagged 0 stayed where the potentials put them, and those tagged 2 moved as one body. The undoped stacks' and crystalline oxides' values were calculated beforehand in our DFT code, with the same PAW files. A threshold shift is the vacuum step of a blank, which is the same stack with a layer of HfO₂, less this stack's. The learned potential is poor for open 4f shells, so it melted Y in place of Dy, and only the DFT relaxation tells the two apart. There Dy is trivalent, with its 4f electrons held in the core, so their levels are left out of the gap.", "check_against_measurements": "This method missed its check: for six elements, differences between mean shifts were 0.32 V off, where 0.25 was allowed and predicting no change gives 0.44. That supports a large change's direction, and not its size. The other quantities are unchecked. Measured with Dy alone, in other stacks: about −0.25 V from a 1 nm cap, of which an unknown share reached the interface (Van Elshocht et al., Journal of Vacuum Science and Technology B 27, 209, 2009). No measured shift was compared for W.", "limits": "There is no silicon channel, gate metal or fixed charge, and the layer was put at the interface by hand. The potentials have no explicit long-range electrostatics. PET-MAD's energies favour large dipoles more than r²SCAN's do, so it probably exaggerates differences between layers. The slab's free faces can set its gap. The melt's height is fixed by an assumed volume for each oxide, which the added thickness mostly repeats.", "note": "This is one small glass. Its step scatters from glass to glass by 0.6 to 1.2 V, depending on the layer, so only the mean of many is a prediction. A state's shares are as our DFT code divides it among the atoms, and another division would give other shares.", "caution": "Some of these results are doubtful; see the notes after them.", "zero_of_the_shifts": "The blank only adds HfO₂ to HfO₂, which should shift nothing, yet its vacuum step lies 0.26 ± 0.05 V from that of the stack with no layer, for an unknown cause. So the zero of these shifts is unsure by about that much, and those from the blank were mostly more negative than the measured ones.", "threshold_shift_of_all_cells_V": {"mean": -0.297, "standard_error": 0.073, "cells": 128, "mean_from_the_stack_with_no_layer": -0.032}, "r2SCAN": {"vacuum_step_hafnia_less_silica_eV": -1.411, "slab_gap_eV": 3.215, "highest_filled_state_shares": {"O": 0.96, "Si": 0.02, "Hf": 0.01, "Dy": 0.01, "W": 0.01}, "lowest_empty_state_shares": {"O": 0.4, "Si": 0.01, "Hf": 0.03, "Dy": 0.02, "W": 0.54}, "threshold_shift_V": -0.133, "largest_force_left_eV_per_angstrom": 0.084, "dopants": {"Dy": {"effective_coordination_number": 6.33, "oxygen_bond_angstrom": 2.336, "share_of_its_oxygens_on_Si": 0.35, "share_of_its_oxygens_on_Hf": 0.57}, "W": {"effective_coordination_number": 5.1, "oxygen_bond_angstrom": 1.867, "share_of_its_oxygens_on_Si": 0.29, "share_of_its_oxygens_on_Hf": 0.48}}, "Si_O_Si_bridges": 41, "oxygens_on_one_Si": 14, "O_O_bonds": 0}, "structure_from_the_learned_potentials": {"cell_angstrom": [10.5, 10.5, 30.0], "elements": "O Si Si Si O O O Si O O O O O O O Si O O Si Si O O Si O O Si O O Si O Si O Si O Si O O O Si O O O O O Si Si O O O Si O O O O Si O O Si O O O O O Si O Si O Si Si Si O O O O O Hf O Hf O O Hf Hf Hf Hf Hf O O O Hf O O O O Hf O Hf O O O O O O O O O O O O O Hf O Hf Hf O Hf Hf O O O O Hf Hf O O O Hf O O Hf O Hf Hf Hf O O O Hf O O O O Hf O O O O Dy O O Dy O O O Dy O O W O W W O O O Dy O O O O O W", "tags": "11101010011010101100010010001110100001111110111101101010100001010011101011112111111121212122222122121222122212212221111121112221112222112212212111111111111111111111111111", "positions_angstrom": [[4.754, 9.402, 13.441], [7.409, 8.857, 10.555], [2.127, 7.923, 11.356], [6.634, 8.382, 7.568], [5.08, 3.909, 13.379], [3.826, 2.789, 8.883], [7.838, 10.212, 11.375], [9.465, 2.589, 8.336], [0.504, 2.255, 7.872], [3.433, 5.971, 16.409], [0.901, 7.016, 10.823], [0.215, 10.23, 7.83], [6.245, 8.272, 11.601], [9.564, 5.928, 6.149], [5.389, 1.42, 13.106], [0.152, 10.073, 6.194], [0.224, 4.028, 12.326], [5.995, 3.206, 11.064], [8.408, 1.641, 5.899], [4.251, 2.934, 7.344], [5.741, 6.997, 7.57], [3.014, 8.435, 15.121], [5.97, 5.375, 7.491], [7.142, 5.053, 6.427], [6.055, 5.905, 11.196], [5.689, 0.572, 6.161], [8.088, 7.968, 7.025], [10.138, 7.206, 8.459], [1.26, 0.102, 11.305], [3.654, 7.372, 11.217], [5.663, 4.621, 10.332], [8.391, 1.663, 7.534], [3.124, 3.498, 10.185], [6.766, 9.087, 9.01], [2.854, 0.858, 6.207], [1.548, 0.157, 5.535], [4.211, 0.313, 5.491], [1.283, 1.114, 10.045], [9.964, 6.88, 10.036], [4.151, 3.592, 16.232], [4.04, 4.839, 10.223], [10.288, 0.014, 11.953], [1.555, 3.895, 10.11], [4.683, 4.481, 7.044], [7.92, 5.378, 15.523], [4.913, 0.304, 14.164], [5.076, 6.719, 13.434], [9.611, 2.758, 9.99], [3.076, 2.492, 6.282], [8.994, 2.34, 14.871], [9.676, 5.314, 10.317], [6.43, 4.784, 8.927], [8.704, 7.832, 10.512], [9.149, 4.119, 7.94], [5.123, 7.054, 11.84], [2.651, 0.53, 7.817], [1.899, 9.305, 10.552], [9.586, 7.378, 6.926], [9.504, 0.503, 5.501], [8.792, 3.213, 5.5], [6.974, 1.133, 5.311], [3.518, 2.644, 11.527], [6.045, 9.573, 6.656], [4.98, 2.76, 12.288], [5.433, 1.809, 7.198], [8.686, 4.574, 6.446], [8.655, 9.231, 13.712], [8.834, 0.0, 12.698], [0.012, 3.968, 10.691], [1.196, 0.878, 8.451], [6.063, 10.45, 15.37], [10.424, 8.464, 6.028], [8.369, 3.155, 20.991], [1.558, 3.852, 15.974], [1.27, 7.995, 20.883], [6.661, 9.355, 20.534], [10.084, 1.344, 22.874], [0.989, 6.838, 19.17], [9.829, 8.088, 18.92], [10.272, 2.807, 19.014], [5.013, 6.526, 19.633], [8.258, 6.809, 18.757], [9.948, 9.425, 20.516], [3.154, 4.061, 20.552], [6.584, 5.122, 24.263], [4.868, 7.93, 21.062], [4.835, 9.074, 24.627], [8.182, 6.672, 14.547], [4.835, 7.706, 23.157], [9.68, 5.688, 19.631], [3.08, 3.872, 22.677], [6.584, 6.59, 22.868], [10.087, 3.872, 22.68], [10.083, 5.121, 24.266], [3.082, 1.343, 22.872], [10.255, 4.029, 20.562], [4.831, 3.825, 24.627], [1.336, 9.071, 24.629], [5.539, 7.834, 16.183], [10.083, 6.591, 22.872], [6.842, 5.513, 19.496], [1.336, 3.824, 24.639], [1.333, 1.014, 24.689], [8.334, 1.018, 24.688], [0.23, 5.853, 14.642], [8.33, 6.269, 24.686], [6.591, 3.87, 22.68], [4.835, 1.016, 24.681], [3.928, 4.995, 18.799], [4.834, 2.456, 23.156], [6.591, 9.12, 22.674], [1.239, 1.345, 19.466], [1.333, 7.706, 23.154], [1.333, 6.268, 24.686], [8.334, 7.708, 23.155], [3.215, 7.914, 16.99], [4.724, 2.631, 20.9], [8.6, 6.005, 16.931], [1.439, 2.72, 21.032], [3.2, 7.651, 19.1], [10.084, 10.368, 24.26], [3.03, 9.318, 20.539], [4.446, 9.647, 17.457], [4.82, 5.195, 21.088], [3.086, 6.592, 22.872], [6.586, 10.371, 24.259], [10.086, 9.12, 22.673], [2.758, 2.823, 18.636], [6.481, 3.785, 20.525], [4.878, 10.358, 20.53], [1.333, 2.459, 23.163], [8.336, 2.46, 23.161], [3.083, 10.367, 24.258], [8.339, 3.826, 24.638], [2.788, 0.166, 19.028], [10.24, 0.19, 18.888], [3.083, 5.12, 24.264], [6.588, 1.342, 22.869], [1.242, 10.491, 20.979], [4.836, 6.268, 24.689], [8.337, 9.074, 24.63], [4.615, 5.111, 14.818], [3.083, 9.119, 22.672], [1.529, 5.266, 20.575], [0.082, 2.615, 14.504], [6.336, 5.224, 15.723], [6.65, 8.244, 14.065], [6.449, 8.009, 18.807], [8.471, 3.939, 14.937], [4.758, 1.251, 18.876], [6.683, 10.499, 18.391], [8.24, 0.062, 20.563], [2.216, 0.4, 12.578], [8.484, 1.536, 18.446], [2.567, 4.642, 13.796], [6.548, 2.608, 18.94], [0.87, 4.295, 14.116], [3.441, 0.581, 14.855], [2.764, 4.236, 17.266], [2.281, 9.733, 14.111], [8.694, 1.668, 16.288], [8.541, 1.388, 13.555], [1.26, 7.802, 17.209], [9.847, 7.939, 15.503], [1.846, 8.304, 12.912], [8.228, 7.956, 20.952], [1.444, 5.282, 17.997], [0.728, 9.81, 14.912], [7.978, 8.823, 16.534], [6.242, 9.353, 16.938]]}, "structure_after_r2SCAN": {"cell_angstrom": [10.5, 10.5, 30.0], "elements": "O Si Si Si O O O Si O O O O O O O Si O O Si Si O O Si O O Si O O Si O Si O Si O Si O O O Si O O O O O Si Si O O O Si O O O O Si O O Si O O O O O Si O Si O Si Si Si O O O O O Hf O Hf O O Hf Hf Hf Hf Hf O O O Hf O O O O Hf O Hf O O O O O O O O O O O O O Hf O Hf Hf O Hf Hf O O O O Hf Hf O O O Hf O O Hf O Hf Hf Hf O O O Hf O O O O Hf O O O O Dy O O Dy O O O Dy O O W O W W O O O Dy O O O O O W", "tags": "11101010011010101100010010001110100001111110111101101010100001010011101011112111111121212122222122121222122212212221111121112221112222112212212111111111111111111111111111", "positions_angstrom": [[4.633, 9.44, 13.286], [7.382, 8.845, 10.53], [2.069, 7.943, 11.276], [6.634, 8.382, 7.568], [4.998, 3.932, 13.266], [3.826, 2.789, 8.883], [7.775, 10.215, 11.313], [9.465, 2.589, 8.336], [0.504, 2.255, 7.872], [3.263, 5.957, 16.194], [0.856, 7.0, 10.797], [0.215, 10.23, 7.83], [6.2, 8.274, 11.551], [9.564, 5.928, 6.149], [5.358, 1.438, 13.036], [0.152, 10.073, 6.194], [0.139, 4.024, 12.238], [5.957, 3.2, 11.007], [8.408, 1.641, 5.899], [4.251, 2.934, 7.344], [5.741, 6.997, 7.57], [2.941, 8.432, 14.936], [5.97, 5.375, 7.491], [7.142, 5.053, 6.427], [6.001, 5.918, 11.163], [5.689, 0.572, 6.161], [8.088, 7.968, 7.025], [10.138, 7.206, 8.459], [1.206, 0.1, 11.236], [3.597, 7.398, 11.127], [5.627, 4.626, 10.308], [8.391, 1.663, 7.534], [3.08, 3.515, 10.145], [6.766, 9.087, 9.01], [2.854, 0.858, 6.207], [1.548, 0.157, 5.535], [4.211, 0.313, 5.491], [1.271, 1.155, 10.029], [9.922, 6.872, 10.021], [4.028, 3.591, 16.058], [4.005, 4.852, 10.19], [10.228, -0.009, 11.85], [1.515, 3.923, 10.047], [4.683, 4.481, 7.044], [7.826, 5.377, 15.302], [4.848, 0.307, 14.05], [4.983, 6.758, 13.356], [9.576, 2.739, 9.978], [3.076, 2.492, 6.282], [8.899, 2.368, 14.679], [9.614, 5.311, 10.267], [6.43, 4.784, 8.927], [8.67, 7.822, 10.508], [9.149, 4.119, 7.94], [5.055, 7.075, 11.765], [2.651, 0.53, 7.817], [1.831, 9.313, 10.452], [9.586, 7.378, 6.926], [9.504, 0.503, 5.501], [8.792, 3.213, 5.5], [6.974, 1.133, 5.311], [3.46, 2.646, 11.475], [6.045, 9.573, 6.656], [4.927, 2.754, 12.209], [5.433, 1.809, 7.198], [8.686, 4.574, 6.446], [8.617, 9.243, 13.624], [8.784, 0.005, 12.602], [-0.031, 3.975, 10.622], [1.196, 0.878, 8.451], [5.994, 10.405, 15.222], [10.424, 8.464, 6.028], [8.128, 3.176, 20.652], [1.42, 3.8, 15.802], [1.025, 8.033, 20.593], [6.435, 9.433, 20.263], [9.836, 1.382, 22.572], [0.763, 6.851, 18.905], [9.621, 8.127, 18.62], [10.071, 2.854, 18.714], [4.808, 6.546, 19.413], [8.055, 6.854, 18.482], [9.716, 9.462, 20.224], [2.921, 4.085, 20.291], [6.336, 5.162, 23.96], [4.645, 7.998, 20.778], [4.588, 9.114, 24.324], [8.051, 6.674, 14.335], [4.588, 7.746, 22.854], [9.464, 5.732, 19.361], [2.832, 3.911, 22.374], [6.336, 6.629, 22.566], [9.84, 3.911, 22.377], [9.836, 5.16, 23.963], [2.834, 1.382, 22.569], [10.031, 4.057, 20.266], [4.583, 3.864, 24.325], [1.089, 9.11, 24.326], [5.376, 7.782, 16.015], [9.835, 6.63, 22.57], [6.632, 5.558, 19.233], [1.088, 3.863, 24.337], [1.085, 1.053, 24.387], [8.086, 1.056, 24.386], [0.136, 5.872, 14.502], [8.083, 6.308, 24.384], [6.343, 3.909, 22.377], [4.587, 1.054, 24.379], [3.775, 4.997, 18.57], [4.587, 2.495, 22.853], [6.344, 9.158, 22.371], [1.006, 1.359, 19.167], [1.086, 7.745, 22.851], [1.085, 6.307, 24.384], [8.087, 7.747, 22.852], [3.033, 7.881, 16.776], [4.488, 2.667, 20.613], [8.513, 5.989, 16.703], [1.198, 2.744, 20.738], [2.987, 7.658, 18.866], [9.836, 10.407, 23.957], [2.803, 9.353, 20.246], [4.28, 9.644, 17.229], [4.584, 5.246, 20.86], [2.838, 6.631, 22.57], [6.339, 10.41, 23.956], [9.838, 9.159, 22.37], [2.574, 2.819, 18.412], [6.238, 3.818, 20.218], [4.632, 10.414, 20.23], [1.086, 2.498, 22.86], [8.088, 2.499, 22.858], [2.835, 10.406, 23.956], [8.091, 3.865, 24.335], [2.538, 0.156, 18.708], [9.979, 0.233, 18.619], [2.835, 5.159, 23.961], [6.34, 1.381, 22.566], [1.015, 10.532, 20.688], [4.588, 6.307, 24.387], [8.09, 9.113, 24.327], [4.531, 5.144, 14.672], [2.836, 9.158, 22.369], [1.296, 5.292, 20.317], [-0.002, 2.577, 14.361], [6.257, 5.178, 15.572], [6.577, 8.291, 13.962], [6.233, 8.046, 18.56], [8.414, 3.976, 14.672], [4.515, 1.27, 18.56], [6.497, 10.526, 18.195], [8.025, 0.114, 20.352], [2.152, 0.446, 12.492], [8.248, 1.622, 18.224], [2.457, 4.655, 13.662], [6.279, 2.661, 18.632], [0.766, 4.299, 14.004], [3.391, 0.607, 14.769], [2.631, 4.231, 17.064], [2.211, 9.793, 14.011], [8.507, 1.749, 16.093], [8.451, 1.405, 13.388], [1.076, 7.79, 16.955], [9.74, 7.928, 15.311], [1.75, 8.37, 12.806], [7.99, 7.997, 20.636], [1.297, 5.277, 17.781], [0.669, 9.876, 14.826], [7.808, 8.734, 16.353], [6.079, 9.286, 16.805]]}, "notes_on_the_results": {"known_limit": "Where our DFT code holds a lanthanide's 4f shell in the core, it uses pslibrary's PAW files with an added f projector. That projector was set by agreement with VASP, so a repeat in VASP isn't wholly independent. "}, "run_times": ["melt and quench of 2 cells with the learned potential PET-MAD, 64 runs (170 atoms): 2,054 to 5,430 s each on 4 vCPUs (AMD EPYC, Intel Xeon).", "r²SCAN relaxation in our DFT code, 128 runs (170 atoms): 115 to 960 s each on 16 vCPUs (AMD EPYC, Intel Xeon).", "HSE06 single point in our DFT code, 4 runs (170 atoms): 704 to 1,156 s each on 16 vCPUs (AMD EPYC, Intel Xeon)."]}